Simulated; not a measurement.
{"formula": "Rb3Sn2I5Br2", "space_group": "I4/mmm", "property": "electric field gradients and quadrupole couplings", "method": {"name": "r²SCAN+rVV10", "program": "dft", "known_error": "In our tests on 74 crystals, 83 quadrupole couplings of various elements lay typically 10% from the measured ones, and within 25% four times in five, though small ones can be far off."}, "notes": ["The gradients are for atoms at rest. Vzz is the tensor's principal value of largest size. A coupling is the size of eQVzz/h, for the isotope's tabulated quadrupole moment Q (Stone, IAEA, INDC(NDS)-0833, 2021). A site's number counts its element's sites in the structure's order.", "Spin–orbit coupling is left out, which can move the gradients at and beside Sn and I. In our tests it moved some heavy elements' by next to nothing, and Bi's in Bi₂Se₃ by over half.", "The remaining notes are on the crystal's structure and ground state.", "With spin–orbit coupling a gap in r²SCAN+rVV10 is usually too narrow, so it needn't be nearer the real one than the gap without."], "caution": "The crystal's structure or ground state is in some doubt; see the notes after the results.", "structure": {"cell": {"a": 6.156, "c": 29.173}, "sites": [["Rb", "2a", 0, 0, 0], ["Rb", "4e", 0, 0, 0.1807], ["Sn", "4e", 0, 0, 0.3909], ["I", "2b", 0, 0, 0.5], ["I", "8g", 0, 0.5, 0.1031], ["Br", "4e", 0, 0, 0.2944]], "relaxed_in": "r²SCAN+rVV10", "starting_structure": "a calculated one from the Alexandria database"}, "values": {"sites": {"Rb1": {"Vzz_1e21_V_per_m2": 0.77, "asymmetry": 0.0, "isotope": "87Rb", "quadrupole_coupling_size_MHz": 2.47, "highest_NQR_line_MHz": 1.24}, "Rb2": {"Vzz_1e21_V_per_m2": -2.39, "asymmetry": 0.0, "isotope": "87Rb", "quadrupole_coupling_size_MHz": 7.71, "highest_NQR_line_MHz": 3.86}, "Sn": {"Vzz_1e21_V_per_m2": -1.1, "asymmetry": 0.0}, "I1": {"Vzz_1e21_V_per_m2": 27.5, "asymmetry": 0.0, "isotope": "127I", "quadrupole_coupling_size_MHz": 457, "highest_NQR_line_MHz": 137}, "I2": {"Vzz_1e21_V_per_m2": 34.5, "asymmetry": 0.17, "isotope": "127I", "quadrupole_coupling_size_MHz": 575, "highest_NQR_line_MHz": 171}, "Br": {"Vzz_1e21_V_per_m2": 17.3, "asymmetry": 0.0, "Vzz_axis": "along c (towards a neighbouring Sn)", "isotope": "79Br", "quadrupole_coupling_size_MHz": 129, "highest_NQR_line_MHz": 64.4}}}, "ground_state": {"method": "r²SCAN+rVV10", "program": "dft", "energy_above_hull_meV_per_atom": 79, "magnetic_order": "none"}, "notes_on_the_results": {"notes": ["By Löwdin's projections, Br's p orbital along the axis of Vzz holds 1.72 electrons, and the two across it 1.94 each on average. These counts move charge from anions to cations, so they compare only between sites with like neighbours, and to about 0.03 electron. In our tests such counts followed large changes of a gradient, but not always those of about 10%.", "The remaining notes are on the crystal's structure and ground state.", "At its size, the gap in r²SCAN+rVV10 is typically 20 to 40% too narrow, by our tests, and can be under half the real one."]}, "run_times": {"this_property": ["r²SCAN+rVV10 single point with electric field gradients (12 atoms, 72 k-points): 37 s on 4 vCPUs (Intel Xeon).", "r²SCAN+rVV10 single point (12 atoms, 72 k-points): 53 s on 4 vCPUs (Intel Xeon).", "Together these used 6.0 vCPU-minutes."]}}